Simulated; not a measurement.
{"property": "binding energies and charge levels of a defect pair", "host": "silicon", "formula": "Si", "space_group": "Fd-3m", "defect": "Sb on a site of Si next to Sn on a site of Si", "symbol": "Sb_Si–Sn_Si", "method": "The defects' values and the gaps are calculated by DFT, and not measured. The main ones are the hybrid HSE06's, with r²SCAN's beside them where those were obtained. The program is the DFT code, a plane-wave PAW code, at 420 eV, with one mean-value k-point in each supercell. In every functional the cell is held at r²SCAN's lattice, and the host's sites and the distances between them are r²SCAN's. At each charge r²SCAN relaxed many starts in the small cell (sites, bonds made or broken, spins and random moves), and the best of those in the main cell. HSE06 then relaxed the best few at the charges that might be stable, with further starts where a carrier might settle on one atom. In the main cell the lowest states' energies add r²SCAN's change from that k-point to a 2×2×2 mesh. Charged cells have Kumagai and Oba's correction (Phys. Rev. B 89, 195205), by our own code, with the static permittivity. Band edges are the perfect crystal's in the same functional, a hybrid's from a coarse mesh plus r²SCAN's change to a fine one, and they aren't shifted to the measured gap. As a check of the size, r²SCAN's lowest structures were relaxed again in the large cell. There is no spin–orbit coupling, dispersion term or vibrational energy. Each run's spin is collinear and fixed. Open shells with no net spin were tried only on dangling bonds in a covalent crystal, or where some moments had turned over by themselves. Holes on separate anions were mostly tried only with parallel spins, so their net spin is undecided.", "known_error": "Against 60 measured levels of pairs, most of them in Si and none a deep one in an oxide, this method's HSE06 missed by 0.09 eV on average and by at most 0.42, so close levels or spins may be in the wrong order, and 14 of the 60 came out metastable or at or beyond a band's edge. Against 18 measured binding energies HSE06 missed by 0.21 eV on average and by at most 0.74, nearly always binding too strongly. Other functionals' values weren't checked against measurements. Levels in wide-gap oxides and nitrides are probably less sure, since they move with the share of exact exchange. The large cell moved about 95% of r²SCAN's levels and bindings by 0.09 eV or less, though it tends to move a layered host's further. Searching 61 defects again, with three times the random moves, found a lower state in HSE06 for 5 of them, by 0.2 to 0.5 eV, and at 7 of 183 stable charges.", "definitions": "The two parts are nearest neighbours of their kinds of site, and an interstitial lies beside its partner or on an atom beside it. A binding energy is the separate parts' energy less the pair's, so it's positive where they attract. At a fixed charge the parts share it in the cheapest way that their counted states allow, which may leave a hole (h⁺) or an electron (e⁻) to the crystal. At a given Fermi level each has its own stable charge, and electrons come and go at that level. A neutral defect is the lowest of its neutral state and its charged ones with their carriers given to the crystal, at the band's edge or self-trapped. Each charge has the lowest sites, shape and spin that were found for it, so a level may join states on unlike sites. Levels are thermodynamic. Stable charges, structures and unlabelled values are HSE06's. A level at or just beyond an edge is of a localised state, and may lie inside the real gap, above all where HSE06's is too narrow. Another functional's values are for the same charges, from its own valence band, and may lie outside its own gap. They're left out where no such state was obtained in it, or its lowest isn't counted. A state isn't counted if a carrier has over 30% of its weight spread on the far half of the atoms, so shallow, hydrogen-like levels are missing, and such a donor or acceptor shows as charged across the gap. Nor is one in which the host breaks down at an extreme charge, by joining its anions with more holes than the parts bring or by further atoms leaving their sites, though most that have a milder charge's shape do count, as do most pairs with v_O at +2. Such states weren't searched in full. A state's energy is its cell's less the perfect cell's, with its electrons exchanged at the valence band's top and no reservoir for its atoms. Its nearest atoms are in Å from its middle. An atom's moment is the spin in its share of the cell, which can be a neighbour's dangling bond's. A small v is a vacancy.", "notes_with_values_in_HSE06_unless_they_name_another_method": [], "band_gap_eV": {"HSE06": 1.14, "r2SCAN": 0.77}, "binding_energies": {"at_fixed_charge": [{"reaction": "Sb_Si(+1) + Sn_Si(0) → Sb_Si–Sn_Si(+1)", "binding_eV": {"HSE06": 0.01, "r2SCAN": 0.01, "r2SCAN_in_the_large_cell": 0.02}}], "by_fermi_level_in_HSE06": [{"fermi_level": "the valence band's top", "reaction": "Sb_Si(+1) + Sn_Si(0) → Sb_Si–Sn_Si(+1)", "binding_eV": {"HSE06": 0.01}}, {"fermi_level": "mid-gap", "reaction": "Sb_Si(+1) + Sn_Si(0) → Sb_Si–Sn_Si(+1)", "binding_eV": {"HSE06": 0.01}}, {"fermi_level": "the conduction band's bottom", "reaction": "Sb_Si(+1) + Sn_Si(0) → Sb_Si–Sn_Si(+1)", "binding_eV": {"HSE06": 0.01}}], "between_neutral_defects_in_HSE06": {"binding_eV": {"HSE06": 0.01}, "with_their_carriers_in_the_crystal": ["Sb_Si–Sn_Si(+1)", "Sb_Si(+1)"]}, "further_apart_in_r2SCAN": {"charge": 1, "about": "Some pairings beyond nearest neighbours, on the nearest pair's kinds of site, each relaxed once at its spin, with no search. A negative energy means that it's bound more strongly.", "pairings": [{"sites_apart_Å": 3.85, "energy_above_the_nearest_pair_eV": {"r2SCAN": 0.05}}, {"sites_apart_Å": 4.52, "energy_above_the_nearest_pair_eV": {"r2SCAN": 0.01}}, {"sites_apart_Å": 5.45, "energy_above_the_nearest_pair_eV": {"r2SCAN": 0.02}}]}}, "stable_charges_in_HSE06": [1], "charge_transition_levels": [], "parts_alone": {"Sb_Si": {"stable_charges_in_HSE06": [1], "charge_transition_levels": []}, "Sn_Si": {"stable_charges_in_HSE06": [0], "charge_transition_levels": []}}, "states": [{"method": "HSE06, with r²SCAN's change to the finer mesh in its energy", "charge": 1, "stable_for_fermi_levels_eV": [0.0, 1.14], "net_spin_μB": 0, "structure": "One Sb lies on a 4-fold site of Si, with 3 Si at 2.54 Å and 1 Sn at 2.74 Å. One Sn lies on a 4-fold site of Si, with 3 Si at 2.52 Å and 1 Sb at 2.74 Å. Those two atoms are 2.74 Å apart.", "energy_eV": {"HSE06": -11243.848}, "of_which_Kumagai_Oba_correction_eV": 0.196, "nearest_atoms": ["Sb -0.79 0.79 0.79", "Sn 0.79 -0.79 -0.79", "Si 2.15 -2.15 0.84", "Si -0.84 -2.15 -2.15", "Si 2.15 0.84 -2.15", "Si -2.20 2.21 -0.77", "Si 0.77 2.21 2.20", "Si -2.21 -0.77 2.21"]}], "search": {"charges_tried": [-1, 0, 1, 2, 3], "r2SCAN_relaxations_in_the_small_cell": 132, "r2SCAN_relaxations_in_the_main_cell": 5, "HSE06_relaxations": 1}, "host_crystal": {"lattice": "relaxed in r²SCAN", "primitive_cell_Å": ["0.0000 2.7221 -2.7221", "-2.7221 -2.7221 0.0000", "0.0000 2.7221 2.7221"], "atoms_Å": ["Si -2.0415 0.6805 -2.0416", "Si -0.6805 2.0416 2.0416"], "static_permittivity_in_r2SCAN_xx_yy_zz": [11.7, 11.7, 11.7], "supercells": {"small": {"atoms": 64, "nearest_image_Å": 10.9}, "main": {"atoms": 216, "nearest_image_Å": 16.3, "matrix": [[-3, -6, -3], [-3, 0, 3], [-3, 0, -3]], "k_point": [0.23, -0.23, -0.25]}, "large": {"atoms": 512, "nearest_image_Å": 21.8}}}, "run_times": ["search of many r²SCAN relaxations, four at a time, in the small cell, 8 runs (64 atoms): 256 to 821 s each on 16 vCPUs (AMD EPYC, Intel Xeon).", "r²SCAN relaxation, in the main cell, 9 runs: 70 to 215 s each on 8 vCPUs (AMD EPYC).", "HSE06 band edges, in the primitive cell (2 atoms): 7 s on 32 vCPUs (AMD EPYC).", "r²SCAN band edges, in the primitive cell, 2 runs (2 atoms): 6 to 14 s each on 32 vCPUs (AMD EPYC).", "HSE06 relaxation, in the main cell, 2 runs: 7 to 8 s each on one H100.", "r²SCAN single point, in the main cell on 2×2×2 k-points, 6 runs: 87 to 134 s each on 16 vCPUs (AMD EPYC, Intel Xeon).", "r²SCAN single point, in the main cell: 67 s on 8 vCPUs (AMD EPYC).", "r²SCAN relaxation, in the large cell: 113 s on 32 vCPUs (AMD EPYC).", "r²SCAN relaxation, in the large cell: 8 s on one H100."]}